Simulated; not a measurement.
{"formula": "RbEuMnO3", "space_group": "Cmcm", "property": "magnetic ground state among collinear orders", "method": {"name": "r²SCAN+U (U = 1.7 eV on Mn)", "program": "dft", "known_error": "On oxides and halides with a U in our tests, it told rightly whether a magnet has a net moment or is an antiferromagnet in 158 of 184, missed measured ordered moments by 0.3 μB on average, and gave an order to 10 of 11 that really have none. Its competing phases and elements may have used any of our builds. Put on one zero, their energies agreed within 0.13 meV per atom in nine of ten, but about one magnetic run in fifty ended in another state."}, "notes": ["The moments are spins alone, and a site's is that within a sphere whose radius is about 0.4 of its atom's shortest bond.", "A label such as O1 counts that element's sites, in the structure's order.", "r²SCAN puts Eu's filled 4f levels too high, which narrows the gap of a compound of divalent Eu or closes it, and its volume can be 5% too small. It also binds trivalent Eu too weakly, by about 0.6 eV for each Eu atom beyond its usual error, in our test against measurement.", "Beside the open 4f shell of trivalent Ce, Eu or Yb, the gap in r²SCAN+U usually opens at the 4f levels, and was 4 to 8 times too narrow in our tests on five oxides."], "caution": "Some of these results are doubtful; see the notes after them.", "values": {"magnetic_order": "antiferromagnetic", "kind_of_order_is_decided_in_this_method": true, "net_moment_μB_per_formula_unit": 0.0, "site_moments_μB": {"Eu": [6.09, -6.09], "Mn": [3.72, -3.72], "O1": [0.04, -0.04]}, "list_of_orders": [{"order": "the ground state's order (spins opposed in all of the Mn–Mn pairs at 3.65 Å, all at 5.01 Å, half at 6.61 Å and none of the Eu–Mn pairs at 6.16 Å)", "energy_meV_per_magnetic_atom": -31}, {"order": "spins opposed in all of the Mn–Mn pairs at 3.65 Å, all at 5.01 Å, half at 6.61 Å and all of the Eu–Mn pairs at 6.16 Å", "energy_meV_per_magnetic_atom": -31}, {"order": "spins opposed in all of the Mn–Mn pairs at 3.65 Å, none at 5.01 Å, half at 6.61 Å and half of the Eu–Mn pairs at 6.16 Å", "energy_meV_per_magnetic_atom": -26}, {"order": "parallel spins", "energy_meV_per_magnetic_atom": 0}, {"order": "Eu opposed to Mn (spins opposed in none of the Mn–Mn pairs at 3.65 Å, none at 5.01 Å, none at 6.61 Å and all of the Eu–Mn pairs at 6.16 Å)", "energy_meV_per_magnetic_atom": 14.7}]}, "structure": {"cell": {"a": 3.639, "b": 12.653, "c": 9.644}, "sites": [["Rb", "4c", 0, 0.2759, 0.25], ["Eu", "4a", 0, 0, 0], ["Mn", "4c", 0, 0.5488, 0.25], ["O", "4c", 0, 0.9665, 0.25], ["O", "8f", 0, 0.3931, 0.5634]], "relaxed_in": "r²SCAN+U (U = 1.7 eV on Mn)", "starting_structure": "a calculated one from the Open Quantum Materials Database"}, "ground_state": {"method": "r²SCAN+U", "program": "dft", "energy_above_hull_meV_per_atom": 95}, "notes_on_the_results": {"notes": ["By their coarse meshes of k-points, the list's energies can be several meV off.", "Its Eu has a moment of about 6 μB, which marks it as trivalent, or nearly so. The real trivalent ion has no moment in its ground state, since its orbital moment, which is left out here, cancels its spin. r²SCAN+U also puts its one empty majority-spin 4f level at or just above the Fermi level, which closes any real gap or makes it far too narrow.", "Mn spins are opposed in all of the Mn–Mn pairs at 3.64 Å and in all at 4.98 Å. Eu spins are opposed in all of the Eu–Eu pairs at 3.64 Å and in none at 4.82 Å.", "This is the lowest state found from 11 collinear starts. The list's distances and energies, per Eu or Mn atom, are from rougher runs with fewer k-points, on the structure relaxed from parallel spins. With the two compared states relaxed and with the full k-points, this state lies 36 meV per Eu or Mn atom below parallel spins. The list leaves out further states, from −5.5 up.", "In its magnetic order, a distortion strains the crystal by up to 0.3% and shifts atoms by up to 0.02 Å, which is averaged out in the structure that is given. Before that averaging, Eu has 6 O (2 at 2.32, 2 at 2.37 and 2 at 2.45 Å); Mn has 4 O (2 at 1.94, 1 at 2.08 and 1 at 2.11 Å).", "The electrons with a U may settle in several states, and this is the lowest that a search found in this cell."]}}